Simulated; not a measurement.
{"material": "amorphous ZrO₂", "defect": "Ir in place of Zr", "method": "These results are calculated by density functional theory, in the hybrid HSE06 unless a key names another functional. The film is modelled by 6 periodic cells, with no surface, which were chosen from 12 for a low energy and a wide gap. First the learned potential PET-MAD-S 1.6 quenched them from the melt at about 70 K/ps, with springs to keep hot anions from pairing. r²SCAN then aged each by keeping whichever of over 100 local disturbances lowered it, and r²SCAN+rVV10 relaxed it to zero stress. Plain r²SCAN then relaxed its atoms once more. Each site is a random Zr atom of a cell. The film only relaxes about the defect, and isn't melted or annealed with it, so an impurity that was there during growth may be bonded otherwise. Our plane-wave PAW DFT code relaxed each charge at fixed volume and spin, first in r²SCAN (500 eV) from distorted starts and from the neighbouring charges' structures, and then in HSE06 (450 eV) from the best of those, at Γ. Spin–orbit coupling and zero-point motion are left out. Charged cells have Kumagai and Oba's correction, and vertical levels that of Gake et al., both in our own code, with the film's dielectric constants from perturbation theory in r²SCAN, at Γ in one to three of its cells.", "known_error": "In our tests, mostly on vacancies, H and main-group guests in oxides and nitrides, a site's thermodynamic level in HSE06 moved by 0.05 eV in VASP at the same structures (root mean square), by 0.2 in a cell four times as large, and by 0.2 with 60% more starts, which moved a mean of six sites by 0.1. Most hardly moved, and a few by 1 eV or more. Those starts moved HSE06's vertical levels by 0.4 eV, and formation energies in both HSE06 and r²SCAN by 0.2, apart from two sites in Si₃N₄. Where we compared them, HSE06's gaps of such cells lay from about 1.5 eV under measured ones (SiO₂ and AlN) to about 1 over (Nb₂O₅), so whether a level near an edge is in a real film's gap isn't settled.", "check_against_measurements": "In HSE06, eleven vertical levels in amorphous oxides were 0.9 eV from measured absorption, photoemission and detrapping energies (root mean square), which misses our bar of 0.6, though an absorption also has the attraction that these leave out. The error in a change was 1.2 eV, against 2.1 for predicting none. HSE06's thermodynamic levels in two silicate glasses failed against redox potentials in melts: under 80% of pairs were in order, and changes were worse than predicting none. A melt compensates each charge and these cells don't, and the errors follow the defect's charge, by about 1 eV for each unit.", "definitions": "A level is the Fermi level at which two relaxed charges are equal in energy, whatever barrier lies between them. A vertical level keeps the atoms of its first charge, and has no attraction between electron and hole. Each method's edges are its own highest filled and lowest empty levels of the same cell with nothing added. They can be tail states, and they and the film's own traps can lie on the miscoordinated atoms that a fast quench leaves. U is the level at which a charge gains an electron less that at which it loses one. It is given only at sites where every carrier is on or beside the defect, and the spin on the Ir changes in both steps with no bond between anions made or broken, so its mean needn't be the difference of the mean levels. A carrier counts as spread if under about half of it lies in a sphere of 15 atoms' volume. So small a cell can't hold a shallow, hydrogen-like state. A state with no unpaired electron is spin-restricted. Each method has its own state of each charge, which is the lowest that it found, except that one with a spread carrier has to be 0.7 eV lower to count, and one with a carrier trapped elsewhere 0.5 eV. Charges that weren't tried can be lower, as the film itself can trap further carriers. A bond is any contact within 0.45 Å of the covalent radii's sum that no third atom bridges at over 80°. Formation energies have the Fermi level at the method's own valence edge, and exchange atoms with fcc Ir and ω-Zr. They leave out what the glass itself gained, where undoing the defect shows a gain. If the Ir held all the change, its formal valence would be the charge plus 4. An atom's spin or share is that in its Voronoi cell.", "charges_tried": ["+1", "0", "−1", "−2", "−3"], "site": "4 of 6", "place_angstrom": [5.41, 8.26, 4.19], "bonds_of_the_Zr_that_was_there_in_r2scan": "O at 2.09, O at 2.19, O at 2.21, O at 2.23, O at 2.25, O at 2.25, O at 2.30, O at 2.34, O at 2.35 Å", "the_host_cells_atoms_by_number_of_bonds_in_r2scan": {"O": {"2": 1, "3": 39, "4": 31, "5": 1}, "Zr": {"5": 1, "6": 10, "7": 18, "8": 6, "9": 1}}, "structure_before_relaxing_made_from_the_r2scan_host": {"lattice_angstrom": [[11.041, -0.107, 0.122], [-0.105, 10.782, 0.028], [0.122, 0.026, 10.953]], "positions_angstrom": {"O1": [5.51, 8.08, 8.32], "O2": [8.86, 9.59, 6.84], "O3": [7.61, 2.28, 3.08], "O4": [1.16, 2.98, 8.62], "O5": [11.15, 0.5, 3.02], "O6": [10.38, 8.75, 3.16], "O7": [1.52, 3.02, 2.98], "O8": [6.47, 6.99, 5.69], "O9": [3.62, 4.67, 4.07], "O10": [1.68, 5.75, 6.64], "O11": [10.13, 2.62, 3.97], "O12": [0.01, 10.02, 5.31], "O13": [8.97, 2.96, 6.81], "O14": [3.44, 6.19, 1.74], "O15": [5.95, 10.81, 1.0], "O16": [10.96, 1.45, 0.61], "O17": [1.36, 7.7, 2.43], "O18": [6.65, 10.37, 7.87], "O19": [3.98, 9.47, 10.57], "O20": [6.3, 4.5, 7.44], "O21": [0.98, 7.93, 10.6], "O22": [0.72, 5.46, 1.34], "O23": [4.55, 5.43, 10.55], "O24": [4.47, 9.23, 6.11], "O25": [5.47, 8.26, 1.84], "O26": [9.02, 11.32, 9.09], "O27": [6.74, 1.75, 6.03], "O28": [7.2, 5.17, 1.77], "O29": [3.93, 6.95, 5.13], "O30": [5.68, 6.32, 3.46], "O31": [2.52, 0.99, 10.52], "O32": [7.64, -1.32, 10.39], "O33": [5.76, 2.84, 0.75], "O34": [9.82, 8.29, 8.94], "O35": [1.56, 7.88, 5.03], "O36": [2.75, 9.08, 8.3], "O37": [1.91, 10.08, 1.52], "O38": [4.08, 3.5, 6.29], "O39": [7.22, 4.72, 9.86], "O40": [0.88, 5.55, 4.19], "O41": [8.94, 8.22, 0.98], "O42": [7.56, 8.13, 3.37], "O43": [6.88, 9.59, 5.28], "O44": [6.84, 4.45, 4.73], "O45": [9.06, 0.79, 5.12], "O46": [0.67, 7.89, 7.31], "O47": [8.34, 10.53, 2.71], "O48": [5.5, -0.41, 3.36], "O49": [9.83, 6.15, 10.54], "O50": [5.21, 0.97, 9.47], "O51": [3.99, 3.34, 8.91], "O52": [4.86, 1.91, 4.15], "O53": [9.47, 3.35, 9.7], "O54": [9.57, 6.08, 2.7], "O55": [1.84, 5.56, 9.3], "O56": [7.26, 2.23, 8.6], "O57": [9.19, 7.46, 5.36], "O58": [6.47, 7.07, 10.67], "O59": [8.13, 1.59, 0.54], "O60": [2.18, 0.72, 4.27], "O61": [10.13, 5.5, 7.65], "O62": [3.83, 1.21, 1.72], "O63": [4.37, 0.84, 7.04], "O64": [9.39, 4.86, 4.84], "O65": [3.43, 8.74, 3.34], "O66": [2.5, 3.34, 0.59], "O67": [1.54, 2.87, 5.88], "O68": [10.7, 0.94, 7.19], "O69": [9.55, 3.51, 1.63], "O70": [7.68, 6.7, 8.24], "O71": [0.52, 10.59, 9.18], "O72": [4.08, 5.98, 7.49], "Zr73": [10.72, 9.62, 7.65], "Zr74": [2.8, 7.58, 6.77], "Zr75": [7.3, 9.25, 1.59], "Zr76": [3.0, 2.78, 4.47], "Zr77": [8.45, 4.33, 8.25], "Zr78": [0.15, 6.69, 9.0], "Zr79": [5.44, 2.51, 7.7], "Zr80": [7.26, 0.61, 10.04], "Zr81": [8.38, 7.53, 10.12], "Zr82": [1.66, 1.44, 1.62], "Zr83": [7.89, 3.7, 0.48], "Zr84": [10.78, 4.38, 3.03], "Zr85": [10.85, 1.71, 9.5], "Zr86": [5.32, 11.05, 5.41], "Zr87": [4.04, 9.83, 1.67], "Zr88": [5.87, 1.57, 2.38], "Zr89": [5.1, 5.24, 5.52], "Zr90": [10.85, 6.29, 5.84], "Zr91": [1.23, 9.45, 3.61], "Zr92": [1.96, 9.71, 10.28], "Zr93": [7.88, 6.15, 3.91], "Zr94": [2.4, 4.1, 7.58], "Zr95": [9.0, 9.47, 4.52], "Zr96": [2.4, 5.25, 0.23], "Zr97": [5.48, 6.19, 1.32], "Zr98": [2.59, 6.54, 3.58], "Zr99": [8.26, 3.01, 4.91], "Zr100": [0.26, 1.38, 5.06], "Zr101": [9.49, 1.45, 2.2], "Zr102": [7.15, 8.35, 7.05], "Zr103": [4.1, 2.28, 10.67], "Zr104": [10.69, 7.28, 1.55], "Zr105": [8.44, 0.9, 7.16], "Zr106": [4.62, 9.93, 8.41], "Zr107": [5.67, 6.0, 8.92], "Ir108": [5.41, 8.26, 4.19]}}, "gap_in_hse06_ev": 4.98, "gap_in_r2scan_ev": 3.82, "levels": [{"charges": "+1/0", "above_valence_edge_in_hse06_ev": 1.41, "below_conduction_edge_in_hse06_ev": 3.57, "above_valence_edge_in_r2scan_ev": 0.85}, {"charges": "0/−1", "above_valence_edge_in_hse06_ev": 1.82, "below_conduction_edge_in_hse06_ev": 3.16, "above_valence_edge_in_r2scan_ev": 1.31}, {"charges": "−1/−2", "above_valence_edge_in_hse06_ev": 3.6, "below_conduction_edge_in_hse06_ev": 1.37, "above_valence_edge_in_r2scan_ev": 2.63}, {"charges": "−2/−3", "above_valence_edge_in_hse06_ev": 2.48, "below_conduction_edge_in_hse06_ev": 2.5, "above_valence_edge_in_r2scan_ev": 1.75}, {"charges": "−1/−3", "above_valence_edge_in_hse06_ev": 3.04, "below_conduction_edge_in_hse06_ev": 1.94, "above_valence_edge_in_r2scan_ev": 2.19}], "vertical_levels": [{"from_charge": "+1", "to_charge": "0", "above_valence_edge_in_hse06_ev": 3.34, "below_conduction_edge_in_hse06_ev": 1.64}, {"from_charge": "0", "to_charge": "+1", "above_valence_edge_in_hse06_ev": 0.31, "below_conduction_edge_in_hse06_ev": 4.67}, {"from_charge": "0", "to_charge": "−1", "above_valence_edge_in_hse06_ev": 3.11, "below_conduction_edge_in_hse06_ev": 1.87}, {"from_charge": "−1", "to_charge": "0", "above_valence_edge_in_hse06_ev": 0.87, "below_conduction_edge_in_hse06_ev": 4.1}, {"from_charge": "−2", "to_charge": "−1", "above_valence_edge_in_hse06_ev": 1.93, "below_conduction_edge_in_hse06_ev": 3.05}, {"from_charge": "−2", "to_charge": "−3", "above_valence_edge_in_hse06_ev": 5.04, "below_conduction_edge_in_hse06_ev": -0.06, "notes_on_hse06": ["Here it lies within the conduction band."]}, {"from_charge": "−3", "to_charge": "−2", "above_valence_edge_in_hse06_ev": 1.63, "below_conduction_edge_in_hse06_ev": 3.35}], "u_by_charge_in_hse06_ev": {"0": 0.41, "−1": 1.78, "−2": -1.13}, "states_in_hse06": [{"charge": "+1", "unpaired_electrons": 0, "carriers": "on or beside the defect", "lowest_of_the_charges_tried_at_fermi_levels": "below 1.41 eV", "formation_energy_in_r2scan_ev": 9.56, "correction_included_in_hse06_ev": 0.1, "bonds_of_the_added_Ir": "O at 1.93, O at 1.96, O at 1.98, O at 2.02, O at 2.05, O at 2.17, O at 2.28 Å", "other_minima": [{"uncorrected_energy_over_this_in_hse06_ev": 0.19, "unpaired_electrons": 2}], "unpaired_electrons_tried_in_either_method": [0, 2, 4], "starts": {"HSE06": 2, "r²SCAN": 16}, "largest_force_ev_per_angstrom": 0.037, "relaxed_positions_of_atoms_that_moved_over_0.15_angstrom": {"O1": [5.67, 7.97, 8.22], "O2": [8.82, 9.76, 6.67], "O8": [6.62, 6.85, 5.75], "O18": [6.8, 10.25, 8.06], "O21": [0.86, 8.04, 10.57], "O24": [4.38, 9.11, 5.97], "O25": [5.47, 8.26, 1.53], "O27": [6.69, 1.59, 5.99], "O29": [4.01, 6.9, 5.24], "O30": [5.58, 6.45, 3.53], "O32": [7.68, -1.32, 10.54], "O34": [9.36, 8.31, 8.61], "O36": [2.87, 8.99, 8.32], "O39": [7.14, 4.54, 9.87], "O41": [8.83, 8.15, 1.13], "O42": [7.35, 8.14, 3.52], "O43": [6.72, 9.42, 5.42], "O48": [5.66, -0.29, 3.2], "O57": [9.22, 7.56, 5.53], "O58": [6.53, 6.92, 10.56], "O63": [4.45, 0.62, 7.05], "O65": [3.68, 8.68, 3.4], "O70": [7.7, 6.44, 8.28], "Zr75": [7.23, 9.32, 1.7], "Zr79": [5.42, 2.36, 7.68], "Zr86": [5.23, 10.94, 5.28], "Zr89": [5.11, 5.1, 5.61], "Zr93": [7.81, 6.07, 3.79], "Zr102": [7.52, 8.21, 7.19], "Zr106": [4.77, 9.81, 8.48], "Ir108": [5.48, 8.03, 4.63]}}, {"charge": "0", "unpaired_electrons": 1, "carriers": "on or beside the defect", "lowest_of_the_charges_tried_at_fermi_levels": "above 1.41 eV and below 1.82 eV", "formation_energy_in_r2scan_ev": 10.41, "bonds_of_the_added_Ir": "O at 1.93, O at 1.98, O at 2.02, O at 2.02, O at 2.03, O at 2.13 Å", "atoms_with_most_spin": [{"atom": "Ir108", "spin": 0.69}], "unpaired_electrons_tried_in_either_method": [1, 3, 5], "starts": {"HSE06": 1, "r²SCAN": 13}, "largest_force_ev_per_angstrom": 0.018, "relaxed_positions_of_atoms_that_moved_over_0.15_angstrom": {"O1": [5.69, 8.01, 8.33], "O2": [8.79, 9.77, 6.56], "O3": [7.6, 2.43, 2.88], "O4": [1.3, 2.83, 8.59], "O8": [6.48, 6.91, 5.82], "O10": [1.56, 5.78, 6.83], "O13": [8.84, 3.02, 6.69], "O18": [6.75, 10.27, 7.95], "O24": [4.24, 9.15, 6.22], "O25": [5.51, 8.33, 1.58], "O26": [9.08, 11.22, 8.99], "O27": [6.66, 1.59, 5.95], "O28": [7.11, 5.25, 1.92], "O29": [3.85, 6.8, 5.27], "O30": [5.69, 6.63, 3.54], "O34": [9.27, 8.36, 8.5], "O36": [2.84, 8.95, 8.42], "O39": [7.21, 4.49, 9.92], "O42": [7.8, 8.19, 3.31], "O43": [6.65, 9.4, 5.31], "O45": [9.04, 0.91, 5.01], "O46": [0.59, 7.97, 7.46], "O48": [5.59, -0.27, 3.23], "O53": [9.65, 3.3, 9.46], "O55": [1.78, 5.43, 9.39], "O58": [6.6, 6.89, 10.65], "O59": [8.22, 1.65, 0.41], "O63": [4.41, 0.7, 7.08], "O65": [3.61, 8.74, 3.53], "O70": [7.68, 6.44, 8.29], "Zr73": [10.58, 9.7, 7.62], "Zr74": [2.7, 7.56, 6.89], "Zr78": [0.2, 6.55, 8.95], "Zr83": [7.71, 3.71, 0.68], "Zr86": [5.18, 10.91, 5.32], "Zr89": [5.12, 5.12, 5.63], "Zr102": [7.46, 8.26, 7.15], "Zr106": [4.74, 9.82, 8.47], "Ir108": [5.21, 8.08, 4.78]}}, {"charge": "−1", "unpaired_electrons": 0, "carriers": "on or beside the defect", "lowest_of_the_charges_tried_at_fermi_levels": "above 1.82 eV and below 3.04 eV", "formation_energy_in_r2scan_ev": 11.71, "correction_included_in_hse06_ev": 0.04, "bonds_of_the_added_Ir": "O at 2.01, O at 2.02, O at 2.02, O at 2.04, O at 2.05, O at 2.11 Å", "unpaired_electrons_tried_in_either_method": [0, 2, 4], "starts": {"HSE06": 2, "r²SCAN": 16}, "largest_force_ev_per_angstrom": 0.022, "relaxed_positions_of_atoms_that_moved_over_0.15_angstrom": {"O1": [5.31, 8.06, 8.16], "O2": [8.7, 9.6, 6.67], "O8": [6.77, 6.72, 5.85], "O9": [3.76, 4.77, 4.01], "O10": [1.58, 5.69, 6.76], "O18": [6.63, 10.31, 8.03], "O21": [0.81, 8.01, 10.68], "O24": [3.47, 9.38, 6.47], "O25": [5.49, 8.27, 1.67], "O27": [6.8, 1.89, 5.99], "O28": [7.06, 5.03, 1.66], "O29": [3.88, 6.91, 5.34], "O30": [5.79, 6.57, 3.52], "O36": [2.71, 8.79, 8.7], "O41": [8.87, 8.09, 1.07], "O42": [7.61, 8.31, 3.56], "O43": [5.95, 9.3, 5.54], "O47": [8.49, 10.55, 2.68], "O48": [5.57, -0.17, 3.41], "O52": [4.65, 1.98, 4.11], "O57": [9.36, 7.5, 5.28], "O60": [2.34, 0.55, 4.52], "O65": [3.55, 9.01, 3.53], "O70": [7.55, 6.77, 8.33], "O72": [3.99, 5.88, 7.67], "Zr74": [2.75, 7.53, 6.94], "Zr76": [2.99, 3.01, 4.46], "Zr79": [5.48, 2.46, 7.54], "Zr86": [4.19, 10.69, 5.11], "Zr93": [7.91, 6.26, 4.16], "Zr95": [9.16, 9.54, 4.48], "Zr98": [2.68, 6.59, 3.71], "Zr102": [7.0, 8.36, 7.01], "Zr106": [4.49, 9.92, 8.32], "Ir108": [5.63, 8.61, 3.66]}}, {"charge": "−2", "unpaired_electrons": 1, "carriers": "on or beside the defect", "formation_energy_in_r2scan_ev": 14.34, "correction_included_in_hse06_ev": 0.23, "bonds_of_the_added_Ir": "O at 1.99, O at 2.05, O at 2.08, O at 2.08, O at 2.23 Å", "atoms_with_most_spin": [{"atom": "Ir108", "spin": 0.72}, {"atom": "O8", "spin": 0.18, "from_the_added_atom_angstrom": 2.2, "bonds": "Zr at 2.08, Zr at 2.16, Zr at 2.16, Ir at 2.23 Å"}], "unpaired_electrons_tried_in_either_method": [1, 3], "starts": {"HSE06": 2, "r²SCAN": 18}, "largest_force_ev_per_angstrom": 0.015, "relaxed_positions_of_atoms_that_moved_over_0.15_angstrom": {"O1": [5.32, 8.0, 8.01], "O2": [8.72, 9.59, 6.67], "O8": [6.83, 6.56, 5.93], "O18": [6.74, 10.25, 8.17], "O19": [3.9, 9.33, 10.81], "O21": [0.83, 8.03, 10.68], "O24": [3.38, 9.4, 6.31], "O28": [7.01, 5.01, 1.57], "O29": [4.03, 7.05, 5.25], "O30": [5.91, 6.38, 3.49], "O32": [7.8, -1.28, 10.62], "O33": [5.81, 2.67, 0.55], "O36": [2.83, 8.88, 8.6], "O41": [8.7, 7.99, 1.25], "O42": [7.57, 8.39, 3.73], "O43": [5.85, 9.65, 5.89], "O47": [8.5, 10.54, 2.7], "O48": [5.69, -0.25, 3.23], "O50": [5.1, 0.86, 9.29], "O52": [4.68, 1.93, 4.06], "O57": [9.37, 7.46, 5.31], "O60": [2.29, 0.73, 4.49], "O63": [4.41, 0.86, 6.77], "O65": [3.34, 9.26, 3.56], "O70": [7.59, 6.82, 8.37], "O72": [4.03, 5.84, 7.56], "Zr74": [2.77, 7.57, 6.93], "Zr75": [7.22, 9.32, 1.77], "Zr79": [5.47, 2.42, 7.54], "Zr86": [4.27, 10.66, 4.92], "Zr93": [7.98, 6.2, 4.14], "Zr95": [9.18, 9.54, 4.48], "Zr106": [4.59, 9.95, 7.97], "Ir108": [5.76, 8.01, 4.62]}}, {"charge": "−3", "unpaired_electrons": 0, "carriers": "on or beside the defect", "lowest_of_the_charges_tried_at_fermi_levels": "above 3.04 eV", "formation_energy_in_r2scan_ev": 16.09, "correction_included_in_hse06_ev": 0.43, "bonds_of_the_added_Ir": "O at 1.98, O at 2.02, O at 2.03, O at 2.08, Zr at 2.62 Å", "other_minima": [{"uncorrected_energy_over_this_in_hse06_ev": 0.9, "unpaired_electrons": 0}], "unpaired_electrons_tried_in_either_method": [0, 2, 4], "starts": {"HSE06": 2, "r²SCAN": 16}, "largest_force_ev_per_angstrom": 0.03, "relaxed_positions_of_atoms_that_moved_over_0.15_angstrom": {"O1": [5.49, 8.05, 8.52], "O8": [6.63, 6.81, 5.8], "O14": [3.44, 5.94, 1.78], "O15": [5.9, 10.88, 0.86], "O17": [1.57, 7.82, 2.48], "O18": [6.66, 10.33, 8.07], "O24": [4.56, 9.03, 6.48], "O28": [7.0, 4.92, 1.59], "O30": [5.83, 6.34, 3.4], "O33": [5.81, 2.72, 0.52], "O35": [1.7, 7.95, 5.04], "O42": [7.76, 8.22, 3.4], "O43": [6.89, 9.77, 5.41], "O47": [8.55, 10.56, 2.71], "O48": [5.93, -0.23, 3.09], "O52": [4.75, 1.77, 4.1], "O60": [2.07, 0.8, 4.5], "O63": [4.43, 0.69, 6.87], "O65": [3.54, 9.67, 3.78], "Zr75": [7.35, 9.36, 1.72], "Zr79": [5.42, 2.37, 7.53], "Zr86": [5.04, 10.56, 5.08], "Zr91": [1.3, 9.55, 3.7], "Zr93": [7.89, 6.31, 4.14], "Zr102": [6.89, 8.39, 7.0], "Zr104": [10.74, 7.38, 1.69], "Zr105": [8.31, 0.81, 7.08], "Ir108": [4.71, 7.96, 3.53]}}]}